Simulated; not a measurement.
{"formula": "KPt2S3", "space_group": "R-3m", "property": "point defect", "of": {"defect": "As on S's site"}, "method": {"name": "HSE06 supercell at one k-point, with the atoms held where r²SCAN left them after a search in PBEsol, and corrected for its size", "program": "VASP 6.6.1, with our DFT code for the band gap and the permittivities, and pydefect 0.10.1 for the correction"}, "notes": ["Charges from +1 to −1 were calculated, in a supercell of 48 atoms whose images lie 10.4 Å apart. There, at one mean-value k-point, away from Γ, VASP relaxed eight defect structures with PBEsol, and then, with r²SCAN, the best at each charge that the defect held. A relaxation stops, often at its first step in the second functional, once it is predicted to gain under 4 meV more in the first or 8 meV in the second, and that gain is counted. One that runs out of steps may have up to 50 meV left. The size correction (after Kumagai and Oba) uses a static permittivity of 5.4 to 13.2 by axis.", "Only the nearest neighbours are listed, so longer bonds may be left out.", "The remaining notes are on the crystal's structure and ground state.", "The gap in r²SCAN is typically 20 to 30% too narrow, by our tests."], "structure": {"cell": {"a": 7.087, "c": 19.208}, "sites": [["K", "6c", 0, 0, 0.194], ["Pt", "3a", 0, 0, 0], ["Pt", "9e", 0.5, 0, 0], ["S", "18h", 0.1704, 0.8296, 0.0613]], "relaxed_in": "r²SCAN", "starting_structure": "a measured one from the Crystallography Open Database"}, "values": {"host_band_gap_eV": 2.12, "stable_charges": [1, 0, -1], "transition_levels": [{"charges": "+1/0", "above_valence_band_eV": 0.43, "below_conduction_band_eV": 1.69}, {"charges": "0/-1", "above_valence_band_eV": 1.0, "below_conduction_band_eV": 1.12}]}, "ground_state": {"method": "r²SCAN", "program": "our DFT code", "energy_above_hull_meV_per_atom": 0, "magnetic_order": "none"}, "notes_on_the_results": {"notes": ["VASP then ran HSE06 on three of the defect's structures and on the perfect cell, with the atoms held. Those are the states that were stable in r²SCAN or might become so, and the hybrid hasn't tested any other charge. The valence-band top is the perfect cell's highest level, moved by r²SCAN's step from its k-point to the true top, and the gap of 2.1 eV is HSE06's by our DFT code. These values leave out spin–orbit coupling, which narrows the ground state's gap by 0.10 eV.", "As the Fermi level rises through the gap, the defect's charge goes from +1 to 0, then −1. (+1/0) lies 0.43 eV above the valence-band top and 1.69 eV below the conduction-band bottom. (0/−1) lies 1.00 eV above the valence-band top and 1.12 eV below the conduction-band bottom.", "Counting from the valence-band top, the study from r²SCAN's energies, in the same gap, has (+1/0) at 0.59 eV; (0/−1) at 1.08 eV.", "At a charge of −1, it has 3 Pt at 2.43 to 2.51 Å, where S had 3 Pt at 2.34 to 2.40 Å. At a charge of 0, with one unpaired electron and 55% of the atoms' spin on one As and two Pt, it has 3 Pt at 2.36 to 2.45 Å, where S had 3 Pt at 2.34 to 2.40 Å. At a charge of +1, it has 3 Pt at 2.32 to 2.40 Å, where S had 3 Pt at 2.34 to 2.40 Å."], "on_the_method": {"known_error": "Only two deep acceptors' levels were checked, which were 0.06 and 0.13 eV deeper than measured."}}, "run_times": {"this_property": ["Our DFT code, r²SCAN single point (12 atoms, 50 k-points): 4 s on 4 vCPUs (Intel Xeon 6975P-C).", "Our DFT code, HSE06 single point (12 atoms, 4×4×4 k-mesh): 22 s on 16 vCPUs (AMD EPYC).", "Our DFT code, r²SCAN single point with band energies (12 atoms, 4×4×4 k-mesh, bands at 4 k-points): 9 s on 4 vCPUs (Intel Xeon).", "Our DFT code, r²SCAN DFPT Γ-point phonons, permittivity and Born charges with their ground state (12 atoms, 108 k-points, further k-points of its own for the field's response): 56 s on 16 vCPUs (AMD EPYC).", "pydefect, finite-size charge corrections, 9 runs: 2 to 3 s each on 4 vCPUs (AMD EPYC), summing to 20 s.", "Its runs, timed or not, include those on the perfect crystal, and the semilocal search for the defect's structures."]}}